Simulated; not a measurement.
{"material": "LaH₂ on In₂AsP(001)", "family": "metallic compounds on III–V and II–VI semiconductors", "design": {"semiconductor": "In2AsP", "face": "(001)", "contact": "LaH2"}, "name": "LaH₂ on In₂AsP(001)", "semiconductor": "In2AsP", "semiconductor_face": "(001)", "contact": "LaH2", "contact_structure": "relaxed from COD 1538926", "contact_space_group": "Fm-3m", "spin": "none, so any magnetic order is left out", "terminating_element": null, "segregated_element": null, "method": "Periodic cells of alternating semiconductor and contact, each with two interfaces and its own orientation of the contact, which takes the strain. The learned potential PET-MAD chose each cell's endings and arrangement. Our DFT code then relaxed all but the semiconductor's middle in r²SCAN (PAW, 480 eV). A barrier joins r²SCAN's Fermi level to the bulk's HSE06 band edges through the electrostatic potential in that middle, with spin–orbit coupling in the valence edge. It and the interface energy are means of the cell's two interfaces. The interface energy is against the bulk semiconductor and the strained contact, whose strain energy is the learned potential's, at the chemical potentials given, which are in the middle of any range that is left free, and against the pure element for any added atoms. That with no reservoir has each cell at the potentials that favour it least, of those that the two crystals allow with the difference between the two mixed elements held as given. A relaxation has settled once its forces are under 0.12 eV/Å and the next step promises under 0.03 eV, or once they are under 0.35 eV/Å and two steps have gained under 0.03 eV.", "check_against_measurements": {"summary": "This method failed its comparison with measurements on such contacts. Against 47 published barriers of cleanly laid contacts on III–V crystals, nearly all pure metals and two on an antimony-covered face, it was 0.30 eV off (root mean square), and 0.19 eV too low on average. The difference between two contacts on one crystal was 0.22 eV off, which is worse than the 0.17 eV of predicting none, though the difference between two semiconductors under one metal did beat that. These compounds, the ordered alloys and interface energies are unchecked. So these values are this method's, and aren't known to be a real contact's.", "properties": {}}, "notes": ["arsenic's chemical potential is against its layers as r²SCAN relaxed them, which lie much further apart than in grey arsenic", "every interface is clean and at 0 K; the search lets the outer 3 to 4 Å of each crystal mix, which for a reactive metal can take up most or all of the contact, as that may be only 11 Å thick", "the search is short and can miss the lowest arrangement, and the barriers have no image lowering or band bending", "the k-mesh is shifted to leave out the zone's centre, so states at a band's very edge aren't sampled; a negative barrier means that the Fermi level lies in the band, and its size is rough", "VASP supplied the band edges' small steps from the k-mesh to the true extrema, and the spin–orbit shift", "the two mixed elements' chemical potentials differ as the energies of formation of InAs and InP do, or as nearly as the contact allows", "In₂AsP is an ordered crystal, which stands for the alloy with equal parts"], "caution": "Some of these results are doubtful; see the notes after them.", "electron_barrier_eV": -0.44, "hole_barrier_eV": 1.19, "hse06_band_gap_eV": 0.75, "interface_energy_J_per_m2": -0.86, "interface_energy_with_no_reservoir_J_per_m2": -0.0, "values_are": "means over the cells", "cells_without_a_result": 0, "barrier_standard_error_eV": 0.15, "barrier_standard_error_is": "from the difference between a cell's two interfaces", "chemical_potentials_against_the_elements_eV": {"In": -0.37, "As": -0.39, "P": -0.37, "La": -1.11, "H": -0.56}, "cells": [{"contact_face": "(100)", "contact_strains_percent": [6.0, 6.0], "area_angstrom2": 36.1, "formula": "H20As11In18La13P10", "electron_barrier_eV": -0.51, "hole_barrier_eV": 1.26, "interface_energy_J_per_m2": -1.02, "rough_electron_barriers_at_the_semiconductors_upper_and_lower_faces_from_the_field_in_its_middle_eV": [-0.9, -0.12], "k_mesh": [4, 4, 1], "largest_force_eV_per_angstrom": 0.068, "relaxation_settled": true, "thickest_mixed_layer_angstrom": 2.9, "contact_atoms": 33, "contact_atoms_over_3.6_angstrom_from_the_semiconductors": 18, "structure_from_the_learned_potential": {"lattice_angstrom": [[4.247, 4.248, 0.0], [-4.247, 4.248, 0.0], [-1.586, -0.133, 44.251]], "species": ["La", "La", "H", "H", "H", "H", "La", "La", "P", "P", "As", "La", "In", "In", "As", "As", "In", "In", "P", "P", "In", "In", "As", "As", "In", "In", "P", "P", "In", "In", "As", "As", "In", "In", "P", "P", "In", "In", "As", "As", "In", "In", "P", "P", "In", "In", "As", "As", "La", "La", "H", "H", "H", "H", "La", "La", "H", "H", "H", "H", "La", "La", "H", "H", "H", "H", "La", "La", "H", "H", "H", "H"], "cartesian_positions_angstrom": [[1.502, 2.306, -18.625], [1.583, 6.594, -18.614], [-0.6, 3.63, -18.24], [-3.641, 4.448, -17.948], [1.741, 4.408, -17.533], [-0.57, 6.486, -17.496], [-0.373, 4.49, -15.94], [3.632, 4.164, -15.882], [1.416, 2.08, -15.65], [1.802, 6.635, -15.657], [1.198, 3.183, -13.572], [-1.734, 2.11, -12.872], [-0.355, 7.788, -12.424], [-0.222, 4.991, -11.767], [-2.417, 4.2, -10.582], [2.07, 4.29, -10.515], [2.1, 2.11, -8.972], [2.148, 6.411, -8.919], [0.0, 6.372, -7.501], [0.0, 2.124, -7.501], [0.0, 0.0, -6.048], [0.0, 4.248, -6.048], [2.124, 4.248, -4.501], [-2.124, 4.248, -4.501], [2.124, 2.124, -2.952], [2.124, 6.372, -2.952], [0.0, 6.372, -1.5], [0.0, 2.124, -1.5], [0.0, 0.0, -0.047], [0.0, 4.248, -0.047], [2.124, 4.248, 1.5], [-2.124, 4.248, 1.5], [2.124, 2.124, 3.048], [2.124, 6.372, 3.048], [0.0, 6.372, 4.501], [0.0, 2.124, 4.501], [0.0, 0.0, 5.954], [0.0, 4.248, 5.954], [2.124, 4.248, 7.501], [-2.124, 4.248, 7.501], [2.116, 2.125, 9.013], [2.116, 6.373, 9.013], [-0.007, 6.362, 10.514], [-0.007, 2.114, 10.514], [-0.009, 8.486, 11.925], [-0.009, 4.238, 11.925], [-2.133, 4.242, 13.712], [2.114, 4.241, 13.712], [-0.011, 2.117, 14.74], [-0.011, 6.366, 14.74], [-0.01, 4.241, 16.089], [4.235, 4.241, 16.09], [2.116, 6.362, 16.123], [-2.132, 6.364, 16.123], [-2.131, 4.238, 17.369], [2.116, 4.238, 17.373], [-0.011, 4.239, 18.772], [-2.132, 6.358, 18.778], [-0.006, 8.488, 18.772], [2.117, 6.363, 18.778], [-0.004, 6.359, 20.143], [-0.002, 2.113, 20.143], [2.116, 6.369, 21.5], [0.005, 8.486, 21.499], [-2.128, 6.337, 21.511], [-0.003, 4.239, 21.503], [-2.124, 4.225, 22.861], [2.129, 4.236, 22.822], [-0.011, 4.278, 24.186], [-2.148, 6.392, 24.212], [0.037, 8.519, 24.154], [2.1, 6.263, 24.184]]}, "structure_relaxed_in_r2scan": {"lattice_angstrom": [[4.247, 4.248, 0.0], [-4.247, 4.248, 0.0], [-1.717, -0.22, 44.203]], "species": ["La", "La", "H", "H", "H", "H", "La", "La", "P", "P", "As", "La", "In", "In", "As", "As", "In", "In", "P", "P", "In", "In", "As", "As", "In", "In", "P", "P", "In", "In", "As", "As", "In", "In", "P", "P", "In", "In", "As", "As", "In", "In", "P", "P", "In", "In", "As", "As", "La", "La", "H", "H", "H", "H", "La", "La", "H", "H", "H", "H", "La", "La", "H", "H", "H", "H", "La", "La", "H", "H", "H", "H"], "cartesian_positions_angstrom": [[1.635, 2.391, -18.731], [1.669, 6.662, -18.705], [-0.524, 3.653, -18.22], [-3.768, 4.56, -18.155], [1.836, 4.498, -17.619], [-0.447, 6.529, -17.584], [-0.295, 4.523, -15.984], [3.778, 4.308, -15.967], [1.617, 2.174, -15.797], [1.838, 6.679, -15.705], [0.929, 2.955, -13.621], [-1.924, 2.157, -12.873], [-0.715, 7.609, -12.597], [-0.259, 4.91, -11.621], [-2.544, 4.194, -10.561], [2.054, 4.27, -10.45], [2.096, 2.066, -8.97], [2.156, 6.432, -8.931], [0.0, 6.372, -7.501], [0.0, 2.124, -7.501], [0.0, 0.0, -6.048], [0.0, 4.248, -6.048], [2.124, 4.248, -4.501], [-2.124, 4.248, -4.501], [2.124, 2.124, -2.952], [2.124, 6.372, -2.952], [0.0, 6.372, -1.5], [0.0, 2.124, -1.5], [0.0, 0.0, -0.047], [0.0, 4.248, -0.047], [2.124, 4.248, 1.5], [-2.124, 4.248, 1.5], [2.124, 2.124, 3.048], [2.124, 6.372, 3.048], [0.0, 6.372, 4.501], [0.0, 2.124, 4.501], [0.0, 0.0, 5.954], [0.0, 4.248, 5.954], [2.124, 4.248, 7.501], [-2.124, 4.248, 7.501], [2.121, 2.124, 9.045], [2.122, 6.372, 9.045], [-0.002, 6.369, 10.51], [-0.002, 2.122, 10.512], [-0.003, 8.492, 11.946], [-0.004, 4.246, 11.948], [-2.129, 4.244, 13.681], [2.122, 4.243, 13.678], [-0.004, 2.119, 14.856], [-0.004, 6.367, 14.859], [-0.004, 4.242, 16.092], [4.242, 4.245, 16.093], [2.12, 6.365, 16.16], [-2.128, 6.367, 16.159], [-2.127, 4.242, 17.51], [2.118, 4.242, 17.508], [-0.005, 4.239, 18.762], [-2.131, 6.367, 18.772], [-0.004, 8.491, 18.758], [2.121, 6.368, 18.771], [-0.005, 6.366, 20.087], [-0.003, 2.116, 20.096], [2.112, 6.363, 21.454], [-0.002, 8.484, 21.452], [-2.118, 6.362, 21.462], [-0.0, 4.242, 21.456], [-2.13, 4.236, 22.706], [2.12, 4.251, 22.706], [-0.02, 4.319, 24.099], [-2.169, 6.387, 24.116], [0.046, 8.503, 24.056], [2.093, 6.301, 24.069]]}}, {"contact_face": "(110)", "contact_strains_percent": [6.0, -0.0], "area_angstrom2": 72.2, "formula": "H36As21In36La21P21", "electron_barrier_eV": -0.65, "hole_barrier_eV": 1.4, "interface_energy_J_per_m2": -0.66, "k_mesh": [4, 2, 1], "largest_force_eV_per_angstrom": 0.1, "relaxation_settled": true, "thickest_mixed_layer_angstrom": 2.5, "contact_atoms": 57, "contact_atoms_over_3.6_angstrom_from_the_semiconductors": 25, "structure_from_the_learned_potential": {"lattice_angstrom": [[4.247, 4.248, 0.0], [-8.495, 8.496, 0.0], [-1.035, 3.536, 41.168]], "species": ["H", "H", "H", "H", "H", "La", "H", "H", "H", "H", "La", "La", "P", "P", "La", "La", "P", "P", "P", "La", "In", "In", "In", "In", "As", "As", "As", "As", "In", "In", "In", "In", "P", "P", "P", "P", "In", "In", "In", "In", "As", "As", "As", "As", "In", "In", "In", "In", "P", "P", "P", "P", "In", "In", "In", "In", "As", "As", "As", "As", "In", "In", "In", "In", "P", "P", "P", "P", "In", "In", "In", "In", "As", "As", "As", "As", "In", "In", "In", "In", "P", "P", "P", "P", "In", "In", "In", "In", "As", "La", "As", "As", "As", "La", "La", "As", "La", "H", "H", "H", "H", "H", "La", "La", "H", "H", "H", "H", "H", "H", "H", "H", "La", "La", "La", "H", "H", "H", "H", "H", "H", "H", "H", "La", "La", "La", "H", "H", "H", "H", "H", "H", "La", "La", "La"], "cartesian_positions_angstrom": [[-1.918, 6.097, -18.283], [-4.822, 8.643, -18.799], [0.01, 2.293, -17.098], [-3.297, 4.894, -16.974], [-1.43, 9.699, -16.894], [-3.836, 7.143, -16.847], [-6.152, 7.635, -16.576], [-3.961, 9.567, -16.53], [1.863, 6.591, -16.537], [1.363, 4.218, -16.38], [-1.099, 4.342, -16.538], [-6.579, 10.114, -15.763], [-4.491, 12.295, -14.974], [-1.099, 7.086, -15.386], [-2.454, 10.118, -14.72], [1.796, 5.62, -14.388], [-3.968, 4.223, -14.418], [-4.683, 8.07, -14.121], [-0.043, 3.258, -14.012], [-2.697, 6.295, -12.996], [-4.192, 12.071, -12.304], [0.158, 7.479, -11.91], [0.031, 4.391, -11.764], [-4.375, 9.256, -11.868], [-2.071, 8.465, -10.663], [-2.192, 4.286, -10.42], [2.31, 4.25, -10.563], [-6.501, 8.548, -10.554], [-2.148, 6.475, -8.892], [-2.105, 10.664, -8.993], [2.105, 2.138, -8.947], [2.154, 6.324, -8.916], [0.0, 6.372, -7.501], [-4.247, 6.372, -7.501], [-4.247, 10.62, -7.501], [0.0, 2.124, -7.501], [0.0, 8.496, -6.048], [-4.247, 8.496, -6.048], [0.0, 0.0, -6.048], [0.0, 4.248, -6.048], [-2.124, 8.496, -4.501], [-6.371, 8.496, -4.501], [2.124, 4.248, -4.501], [-2.124, 4.248, -4.501], [-2.124, 6.372, -2.952], [-2.124, 10.62, -2.952], [2.124, 2.124, -2.952], [2.124, 6.372, -2.952], [0.0, 6.372, -1.5], [-4.247, 6.372, -1.5], [-4.247, 10.62, -1.5], [0.0, 2.124, -1.5], [0.0, 8.496, -0.047], [-4.247, 8.496, -0.047], [0.0, 0.0, -0.047], [0.0, 4.248, -0.047], [-2.124, 8.496, 1.5], [-6.371, 8.496, 1.5], [2.124, 4.248, 1.5], [-2.124, 4.248, 1.5], [-2.124, 6.372, 3.048], [-2.124, 10.62, 3.048], [2.124, 2.124, 3.048], [2.124, 6.372, 3.048], [0.0, 6.372, 4.501], [-4.247, 6.372, 4.501], [-4.247, 10.62, 4.501], [0.0, 2.124, 4.501], [0.0, 8.496, 5.954], [-4.247, 8.496, 5.954], [0.0, 0.0, 5.954], [0.0, 4.248, 5.954], [-2.124, 8.496, 7.501], [-6.371, 8.496, 7.501], [2.124, 4.248, 7.501], [-2.124, 4.248, 7.501], [-2.055, 6.38, 9.024], [-2.18, 10.632, 9.039], [2.184, 2.106, 9.027], [2.133, 6.368, 9.026], [0.039, 1.888, 10.454], [-4.251, 6.661, 10.403], [-4.273, 10.591, 10.633], [0.046, 6.384, 10.54], [-0.126, 8.826, 11.764], [0.03, 4.033, 11.697], [-4.516, 8.547, 12.18], [-8.582, 8.404, 12.135], [-2.088, 4.196, 13.319], [-0.29, 6.489, 13.729], [-2.739, 8.43, 14.219], [-6.64, 8.436, 14.024], [1.955, 4.177, 13.849], [-4.585, 6.106, 14.88], [-0.388, 2.216, 14.886], [-3.479, 3.397, 16.174], [-4.578, 10.563, 15.449], [-1.317, 5.538, 16.949], [-4.385, 8.689, 16.977], [1.618, 2.435, 16.568], [-6.406, 6.097, 16.69], [-0.744, 0.548, 16.689], [-1.996, 7.824, 17.178], [1.033, 4.904, 17.147], [-3.828, 6.27, 17.16], [-0.538, 3.141, 17.076], [-7.777, 7.756, 18.838], [-2.176, 2.005, 18.96], [-5.046, 4.861, 18.954], [-3.125, 6.883, 19.147], [-5.916, 9.572, 18.979], [-0.2, 4.05, 19.112], [0.32, 1.678, 18.708], [-2.513, 4.544, 18.699], [-5.405, 7.274, 18.675], [-0.932, 6.543, 19.045], [2.032, 3.653, 19.112], [1.16, 2.536, 20.813], [-1.486, 5.453, 21.057], [-4.36, 8.346, 20.692], [-6.494, 6.226, 20.648], [-0.716, 0.669, 20.674], [-3.578, 3.342, 20.954], [1.024, 5.024, 20.921], [-1.855, 7.943, 20.833], [-4.818, 10.903, 20.61], [-2.327, 1.906, 23.025], [-4.951, 4.734, 22.738], [-7.858, 7.651, 22.502], [-5.877, 9.61, 22.369], [-0.184, 3.878, 22.724], [-3.059, 6.806, 22.601], [-2.544, 4.39, 23.061], [-5.573, 7.149, 22.829], [0.176, 1.486, 22.804]]}, "structure_relaxed_in_r2scan": {"lattice_angstrom": [[4.247, 4.248, 0.0], [-8.495, 8.496, 0.0], [-1.096, 3.374, 41.282]], "species": ["H", "H", "H", "H", "H", "La", "H", "H", "H", "H", "La", "La", "P", "P", "La", "La", "P", "P", "P", "La", "In", "In", "In", "In", "As", "As", "As", "As", "In", "In", "In", "In", "P", "P", "P", "P", "In", "In", "In", "In", "As", "As", "As", "As", "In", "In", "In", "In", "P", "P", "P", "P", "In", "In", "In", "In", "As", "As", "As", "As", "In", "In", "In", "In", "P", "P", "P", "P", "In", "In", "In", "In", "As", "As", "As", "As", "In", "In", "In", "In", "P", "P", "P", "P", "In", "In", "In", "In", "As", "La", "As", "As", "As", "La", "La", "As", "La", "H", "H", "H", "H", "H", "La", "La", "H", "H", "H", "H", "H", "H", "H", "H", "La", "La", "La", "H", "H", "H", "H", "H", "H", "H", "H", "La", "La", "La", "H", "H", "H", "H", "H", "H", "La", "La", "La"], "cartesian_positions_angstrom": [[-1.872, 6.229, -18.473], [-5.058, 8.474, -18.904], [0.044, 2.376, -17.076], [-3.213, 5.052, -16.97], [-1.292, 9.906, -16.936], [-3.782, 7.321, -17.01], [-6.153, 7.826, -16.607], [-3.866, 9.778, -16.686], [1.944, 6.775, -16.668], [1.517, 4.35, -16.486], [-0.946, 4.48, -16.799], [-6.539, 10.257, -15.856], [-4.446, 12.423, -14.784], [-1.038, 7.153, -15.637], [-2.415, 10.266, -14.846], [1.816, 5.832, -14.551], [-4.327, 4.2, -14.167], [-4.511, 8.124, -14.246], [-0.136, 3.531, -14.144], [-2.503, 6.187, -13.316], [-4.238, 12.025, -12.238], [0.058, 7.445, -11.759], [0.077, 4.44, -11.805], [-4.371, 9.183, -11.928], [-2.156, 8.408, -10.575], [-2.164, 4.239, -10.463], [2.292, 4.19, -10.508], [-6.49, 8.485, -10.568], [-2.168, 6.402, -8.908], [-2.098, 10.605, -9.012], [2.101, 2.065, -8.957], [2.158, 6.309, -8.941], [0.0, 6.372, -7.501], [-4.247, 6.372, -7.501], [-4.247, 10.62, -7.501], [0.0, 2.124, -7.501], [0.0, 8.496, -6.048], [-4.247, 8.496, -6.048], [0.0, 0.0, -6.048], [0.0, 4.248, -6.048], [-2.124, 8.496, -4.501], [-6.371, 8.496, -4.501], [2.124, 4.248, -4.501], [-2.124, 4.248, -4.501], [-2.124, 6.372, -2.952], [-2.124, 10.62, -2.952], [2.124, 2.124, -2.952], [2.124, 6.372, -2.952], [0.0, 6.372, -1.5], [-4.247, 6.372, -1.5], [-4.247, 10.62, -1.5], [0.0, 2.124, -1.5], [0.0, 8.496, -0.047], [-4.247, 8.496, -0.047], [0.0, 0.0, -0.047], [0.0, 4.248, -0.047], [-2.124, 8.496, 1.5], [-6.371, 8.496, 1.5], [2.124, 4.248, 1.5], [-2.124, 4.248, 1.5], [-2.124, 6.372, 3.048], [-2.124, 10.62, 3.048], [2.124, 2.124, 3.048], [2.124, 6.372, 3.048], [0.0, 6.372, 4.501], [-4.247, 6.372, 4.501], [-4.247, 10.62, 4.501], [0.0, 2.124, 4.501], [0.0, 8.496, 5.954], [-4.247, 8.496, 5.954], [0.0, 0.0, 5.954], [0.0, 4.248, 5.954], [-2.124, 8.496, 7.501], [-6.371, 8.496, 7.501], [2.124, 4.248, 7.501], [-2.124, 4.248, 7.501], [-2.031, 6.387, 9.053], [-2.15, 10.633, 9.072], [2.183, 2.104, 9.059], [2.145, 6.363, 9.046], [0.035, 1.884, 10.466], [-4.209, 6.727, 10.384], [-4.263, 10.594, 10.638], [0.073, 6.399, 10.533], [-0.192, 8.898, 11.756], [-0.016, 4.036, 11.706], [-4.529, 8.581, 12.24], [-8.63, 8.38, 12.18], [-2.113, 4.21, 13.358], [-0.355, 6.533, 13.651], [-2.87, 8.395, 14.352], [-6.691, 8.438, 14.049], [1.876, 4.168, 13.814], [-4.72, 6.062, 14.829], [-0.464, 2.18, 14.897], [-3.523, 3.335, 16.134], [-4.621, 10.584, 15.747], [-1.393, 5.485, 17.23], [-4.302, 8.808, 17.238], [1.526, 2.426, 16.577], [-6.427, 6.077, 16.66], [-0.853, 0.514, 16.649], [-2.048, 7.77, 17.214], [0.914, 4.841, 17.164], [-3.94, 6.349, 17.061], [-0.602, 3.07, 17.035], [-7.851, 7.654, 18.672], [-2.271, 1.916, 18.939], [-5.12, 4.883, 18.941], [-3.077, 6.787, 19.124], [-6.061, 9.528, 18.981], [-0.221, 4.022, 19.105], [0.164, 1.55, 18.754], [-2.681, 4.308, 18.868], [-5.429, 7.243, 18.72], [-0.49, 6.861, 19.062], [2.229, 3.783, 19.034], [1.14, 2.497, 20.692], [-1.485, 5.469, 20.984], [-4.378, 8.324, 20.667], [-6.532, 6.229, 20.65], [-0.728, 0.595, 20.755], [-3.622, 3.311, 21.012], [0.969, 5.038, 20.94], [-1.88, 7.954, 20.811], [-4.839, 10.823, 20.526], [-2.251, 1.917, 22.99], [-4.955, 4.743, 22.712], [-7.895, 7.667, 22.484], [-5.839, 9.551, 22.301], [-0.16, 3.97, 22.844], [-3.048, 6.801, 22.558], [-2.56, 4.412, 22.911], [-5.547, 7.161, 22.79], [0.277, 1.618, 22.718]]}}, {"contact_face": "(100)", "contact_strains_percent": [6.0, 6.0], "area_angstrom2": 90.2, "formula": "H50As25In45La32P25", "electron_barrier_eV": -0.47, "hole_barrier_eV": 1.22, "interface_energy_J_per_m2": -0.97, "rough_electron_barriers_at_the_semiconductors_upper_and_lower_faces_from_the_field_in_its_middle_eV": [-0.32, -0.62], "k_mesh": [4, 4, 1], "largest_force_eV_per_angstrom": 0.041, "relaxation_settled": true, "thickest_mixed_layer_angstrom": 3.1, "contact_atoms": 82, "contact_atoms_over_3.6_angstrom_from_the_semiconductors": 43, "structure_from_the_learned_potential": {"lattice_angstrom": [[-8.495, 4.248, 0.0], [-4.247, -8.496, 0.0], [-0.294, 1.592, 43.949]], "species": ["La", "La", "La", "La", "La", "H", "H", "H", "H", "H", "H", "H", "H", "H", "H", "La", "La", "La", "La", "La", "P", "P", "P", "P", "P", "In", "In", "In", "In", "In", "La", "As", "As", "As", "As", "As", "In", "In", "In", "In", "In", "P", "P", "P", "P", "P", "In", "In", "In", "In", "In", "As", "As", "As", "As", "As", "In", "In", "In", "In", "In", "P", "P", "P", "P", "P", "In", "In", "In", "In", "In", "As", "As", "As", "As", "As", "In", "In", "In", "In", "In", "P", "P", "P", "P", "P", "In", "In", "In", "In", "In", "As", "As", "As", "As", "As", "In", "In", "In", "In", "In", "P", "P", "P", "P", "P", "In", "In", "In", "In", "In", "La", "As", "As", "As", "As", "As", "La", "La", "La", "La", "La", "H", "H", "H", "H", "H", "H", "H", "H", "H", "H", "La", "La", "La", "La", "La", "H", "H", "H", "H", "H", "H", "H", "H", "H", "H", "La", "La", "La", "La", "La", "H", "H", "H", "H", "H", "H", "H", "H", "H", "H", "La", "La", "La", "La", "La", "H", "H", "H", "H", "H", "H", "H", "H", "H", "H"], "cartesian_positions_angstrom": [[-8.086, -5.707, -17.749], [-10.547, -2.304, -17.735], [-1.296, -0.56, -17.689], [-4.705, -3.098, -17.691], [-7.351, 0.225, -17.66], [-9.85, 0.102, -17.292], [-8.131, -2.08, -17.382], [-12.326, -3.623, -16.599], [-5.883, -1.409, -16.524], [-9.472, -4.18, -16.596], [-8.351, 2.135, -16.572], [-6.391, -4.45, -16.534], [-5.557, 1.579, -16.515], [-2.63, 1.128, -16.506], [-3.001, -1.844, -16.488], [-4.3, -0.166, -15.158], [-7.627, -2.706, -15.071], [-6.825, 3.302, -15.043], [-5.14, -6.181, -15.067], [-10.193, 0.785, -14.935], [-10.64, -2.109, -14.85], [-7.298, 0.253, -14.486], [-4.642, -3.211, -14.272], [-1.289, -0.553, -14.299], [-8.14, -5.517, -14.091], [-4.217, 1.057, -12.243], [-8.214, -0.796, -12.211], [-4.244, -5.19, -12.128], [-4.451, -8.084, -12.086], [-8.42, -3.783, -12.012], [-4.252, -1.994, -11.598], [-10.533, 0.017, -10.815], [-10.662, -4.282, -10.669], [-6.27, -4.219, -10.491], [-6.314, -0.015, -10.511], [-2.222, 0.041, -10.449], [-6.378, 2.148, -8.971], [-10.629, -2.12, -9.039], [-6.369, -6.332, -8.882], [-6.401, -2.096, -8.855], [-2.074, -2.166, -8.925], [-8.495, -6.372, -7.501], [-8.495, -2.124, -7.501], [-4.247, -6.372, -7.501], [-4.247, -2.124, -7.501], [-8.495, 2.124, -7.501], [-8.495, -4.248, -6.048], [-8.495, 0.0, -6.048], [-4.247, -4.248, -6.048], [-4.247, 0.0, -6.048], [0.0, 0.0, -6.048], [-10.618, -4.248, -4.501], [-10.618, 0.0, -4.501], [-6.371, -4.248, -4.501], [-6.371, 0.0, -4.501], [-2.124, 0.0, -4.501], [-6.371, 2.124, -2.952], [-10.618, -2.124, -2.952], [-6.371, -6.372, -2.952], [-6.371, -2.124, -2.952], [-2.124, -2.124, -2.952], [-8.495, -6.372, -1.5], [-8.495, -2.124, -1.5], [-4.247, -6.372, -1.5], [-4.247, -2.124, -1.5], [-8.495, 2.124, -1.5], [-8.495, -4.248, -0.047], [-8.495, 0.0, -0.047], [-4.247, -4.248, -0.047], [-4.247, 0.0, -0.047], [0.0, 0.0, -0.047], [-10.618, -4.248, 1.5], [-10.618, 0.0, 1.5], [-6.371, -4.248, 1.5], [-6.371, 0.0, 1.5], [-2.124, 0.0, 1.5], [-6.371, 2.124, 3.048], [-10.618, -2.124, 3.048], [-6.371, -6.372, 3.048], [-6.371, -2.124, 3.048], [-2.124, -2.124, 3.048], [-8.495, -6.372, 4.501], [-8.495, -2.124, 4.501], [-4.247, -6.372, 4.501], [-4.247, -2.124, 4.501], [-8.495, 2.124, 4.501], [-8.495, -4.248, 5.954], [-8.495, 0.0, 5.954], [-4.247, -4.248, 5.954], [-4.247, 0.0, 5.954], [0.0, 0.0, 5.954], [-10.618, -4.248, 7.501], [-10.618, 0.0, 7.501], [-6.371, -4.248, 7.501], [-6.371, 0.0, 7.501], [-2.124, 0.0, 7.501], [-6.463, 2.096, 9.093], [-10.674, -2.136, 8.987], [-6.408, -6.355, 9.033], [-6.331, -2.111, 8.972], [-2.035, -2.114, 9.072], [-4.257, -6.396, 10.46], [-4.293, 1.976, 10.472], [-8.545, -2.137, 10.47], [-8.514, 2.086, 10.749], [-4.14, -2.063, 10.653], [-3.73, -4.376, 11.944], [-0.376, 0.087, 12.046], [-9.305, -0.091, 12.071], [-8.699, -4.558, 12.09], [-3.375, 0.206, 12.194], [-6.456, -2.15, 12.329], [-5.403, -4.346, 14.17], [-11.424, -3.696, 14.205], [-4.587, 1.342, 14.456], [-8.048, -1.05, 14.492], [-2.039, -1.98, 14.776], [-2.518, -4.907, 15.188], [-5.858, -7.516, 15.176], [-7.564, 1.878, 15.208], [-8.448, -4.097, 15.238], [-4.907, -1.488, 15.522], [-4.189, -6.196, 16.716], [-7.122, -5.724, 16.712], [-9.723, -2.416, 16.716], [-10.118, -5.347, 16.716], [-6.708, -2.826, 16.75], [-8.776, 3.581, 16.785], [-6.305, 0.199, 16.806], [-3.753, -3.297, 16.839], [-3.245, -0.198, 16.86], [-9.063, 0.697, 16.855], [-7.994, -1.113, 17.926], [-1.988, -1.966, 17.923], [-4.564, 1.463, 17.928], [-11.388, -3.644, 17.94], [-5.436, -4.52, 17.981], [-8.808, 3.57, 19.393], [-3.74, -3.249, 19.407], [-7.132, -5.788, 19.384], [-6.284, 0.167, 19.387], [-9.683, -2.386, 19.379], [-10.105, -5.344, 19.374], [-9.244, 0.558, 19.4], [-4.156, -6.21, 19.379], [-3.311, -0.241, 19.402], [-6.709, -2.815, 19.393], [-5.845, -7.483, 20.769], [-5.001, -1.535, 20.765], [-8.397, -4.087, 20.77], [-7.537, 1.859, 20.767], [-10.95, -0.693, 20.772], [-3.296, -0.272, 22.11], [-6.702, -2.8, 22.11], [-10.103, -5.375, 22.101], [-9.248, 0.589, 22.098], [-4.154, -6.214, 22.11], [-8.838, 3.54, 22.113], [-3.719, -3.226, 22.117], [-7.119, -5.79, 22.104], [-6.285, 0.158, 22.115], [-9.661, -2.383, 22.102], [-4.57, 1.432, 23.443], [-7.962, -1.111, 23.474], [-11.365, -3.678, 23.422], [-2.035, -1.969, 23.483], [-5.416, -4.506, 23.456], [-6.246, 0.129, 24.84], [-9.648, -2.436, 24.791], [-8.838, 3.565, 24.822], [-3.754, -3.24, 24.87], [-7.119, -5.798, 24.81], [-3.305, -0.276, 24.835], [-6.689, -2.796, 24.826], [-10.119, -5.383, 24.813], [-9.219, 0.62, 24.694], [-4.149, -6.235, 24.794]]}, "structure_relaxed_in_r2scan": {"lattice_angstrom": [[-8.495, 4.248, 0.0], [-4.247, -8.496, 0.0], [-0.292, 1.604, 43.854]], "species": ["La", "La", "La", "La", "La", "H", "H", "H", "H", "H", "H", "H", "H", "H", "H", "La", "La", "La", "La", "La", "P", "P", "P", "P", "P", "In", "In", "In", "In", "In", "La", "As", "As", "As", "As", "As", "In", "In", "In", "In", "In", "P", "P", "P", "P", "P", "In", "In", "In", "In", "In", "As", "As", "As", "As", "As", "In", "In", "In", "In", "In", "P", "P", "P", "P", "P", "In", "In", "In", "In", "In", "As", "As", "As", "As", "As", "In", "In", "In", "In", "In", "P", "P", "P", "P", "P", "In", "In", "In", "In", "In", "As", "As", "As", "As", "As", "In", "In", "In", "In", "In", "P", "P", "P", "P", "P", "In", "In", "In", "In", "In", "La", "As", "As", "As", "As", "As", "La", "La", "La", "La", "La", "H", "H", "H", "H", "H", "H", "H", "H", "H", "H", "La", "La", "La", "La", "La", "H", "H", "H", "H", "H", "H", "H", "H", "H", "H", "La", "La", "La", "La", "La", "H", "H", "H", "H", "H", "H", "H", "H", "H", "H", "La", "La", "La", "La", "La", "H", "H", "H", "H", "H", "H", "H", "H", "H", "H"], "cartesian_positions_angstrom": [[-8.107, -5.729, -17.792], [-10.555, -2.303, -17.75], [-1.294, -0.529, -17.746], [-4.71, -3.087, -17.751], [-7.356, 0.236, -17.681], [-9.878, 0.082, -17.269], [-8.226, -1.94, -17.258], [-12.294, -3.629, -16.621], [-5.91, -1.448, -16.52], [-9.444, -4.126, -16.58], [-8.398, 2.111, -16.539], [-6.45, -4.385, -16.569], [-5.581, 1.572, -16.513], [-2.645, 1.122, -16.532], [-2.972, -1.856, -16.512], [-4.309, -0.177, -15.216], [-7.672, -2.708, -15.124], [-6.838, 3.323, -15.068], [-5.194, -6.178, -15.173], [-10.154, 0.809, -14.983], [-10.697, -2.08, -14.754], [-7.282, 0.237, -14.42], [-4.621, -3.249, -14.256], [-1.287, -0.523, -14.276], [-8.144, -5.486, -14.117], [-4.288, 1.153, -12.308], [-8.215, -0.842, -12.196], [-4.048, -5.216, -12.3], [-4.527, -8.067, -12.087], [-8.363, -3.83, -11.984], [-4.238, -1.922, -11.638], [-10.486, 0.014, -10.81], [-10.682, -4.277, -10.69], [-6.159, -4.224, -10.521], [-6.323, -0.038, -10.479], [-2.278, 0.055, -10.421], [-6.381, 2.151, -8.998], [-10.629, -2.119, -9.064], [-6.371, -6.302, -8.909], [-6.398, -2.138, -8.876], [-2.066, -2.155, -8.934], [-8.495, -6.372, -7.501], [-8.495, -2.124, -7.501], [-4.247, -6.372, -7.501], [-4.247, -2.124, -7.501], [-8.495, 2.124, -7.501], [-8.495, -4.248, -6.048], [-8.495, 0.0, -6.048], [-4.247, -4.248, -6.048], [-4.247, 0.0, -6.048], [0.0, 0.0, -6.048], [-10.618, -4.248, -4.501], [-10.618, 0.0, -4.501], [-6.371, -4.248, -4.501], [-6.371, 0.0, -4.501], [-2.124, 0.0, -4.501], [-6.371, 2.124, -2.952], [-10.618, -2.124, -2.952], [-6.371, -6.372, -2.952], [-6.371, -2.124, -2.952], [-2.124, -2.124, -2.952], [-8.495, -6.372, -1.5], [-8.495, -2.124, -1.5], [-4.247, -6.372, -1.5], [-4.247, -2.124, -1.5], [-8.495, 2.124, -1.5], [-8.495, -4.248, -0.047], [-8.495, 0.0, -0.047], [-4.247, -4.248, -0.047], [-4.247, 0.0, -0.047], [0.0, 0.0, -0.047], [-10.618, -4.248, 1.5], [-10.618, 0.0, 1.5], [-6.371, -4.248, 1.5], [-6.371, 0.0, 1.5], [-2.124, 0.0, 1.5], [-6.371, 2.124, 3.048], [-10.618, -2.124, 3.048], [-6.371, -6.372, 3.048], [-6.371, -2.124, 3.048], [-2.124, -2.124, 3.048], [-8.495, -6.372, 4.501], [-8.495, -2.124, 4.501], [-4.247, -6.372, 4.501], [-4.247, -2.124, 4.501], [-8.495, 2.124, 4.501], [-8.495, -4.248, 5.954], [-8.495, 0.0, 5.954], [-4.247, -4.248, 5.954], [-4.247, 0.0, 5.954], [0.0, 0.0, 5.954], [-10.618, -4.248, 7.501], [-10.618, 0.0, 7.501], [-6.371, -4.248, 7.501], [-6.371, 0.0, 7.501], [-2.124, 0.0, 7.501], [-6.449, 2.094, 9.129], [-10.665, -2.141, 9.02], [-6.419, -6.35, 9.069], [-6.337, -2.105, 8.993], [-2.046, -2.118, 9.106], [-4.265, -6.409, 10.468], [-4.29, 1.946, 10.498], [-8.535, -2.134, 10.458], [-8.516, 2.072, 10.744], [-4.165, -2.095, 10.659], [-3.717, -4.403, 11.986], [-0.364, 0.066, 12.079], [-9.306, -0.108, 12.091], [-8.761, -4.654, 12.205], [-3.342, 0.151, 12.243], [-6.491, -2.276, 12.345], [-5.369, -4.38, 14.204], [-11.402, -3.686, 14.189], [-4.563, 1.385, 14.434], [-8.031, -1.014, 14.449], [-2.047, -1.946, 14.682], [-2.48, -4.883, 15.3], [-5.835, -7.487, 15.263], [-7.575, 1.911, 15.27], [-8.43, -4.092, 15.312], [-4.9, -1.474, 15.53], [-4.162, -6.19, 16.747], [-7.081, -5.748, 16.732], [-9.712, -2.385, 16.736], [-10.128, -5.348, 16.735], [-6.705, -2.81, 16.751], [-8.777, 3.605, 16.796], [-6.322, 0.23, 16.813], [-3.725, -3.295, 16.85], [-3.221, -0.16, 16.86], [-9.22, 0.598, 16.824], [-7.99, -1.097, 18.0], [-2.004, -1.942, 17.95], [-4.575, 1.469, 17.976], [-11.374, -3.643, 18.01], [-5.421, -4.492, 18.038], [-8.824, 3.581, 19.376], [-3.723, -3.232, 19.396], [-7.126, -5.782, 19.385], [-6.279, 0.189, 19.365], [-9.676, -2.37, 19.372], [-10.108, -5.344, 19.363], [-9.244, 0.597, 19.377], [-4.156, -6.198, 19.372], [-3.297, -0.223, 19.386], [-6.701, -2.808, 19.381], [-5.856, -7.469, 20.755], [-5.004, -1.526, 20.716], [-8.397, -4.073, 20.727], [-7.552, 1.87, 20.734], [-10.946, -0.674, 20.739], [-3.304, -0.257, 22.059], [-6.693, -2.811, 22.063], [-10.091, -5.374, 22.065], [-9.258, 0.607, 22.051], [-4.154, -6.184, 22.079], [-8.843, 3.555, 22.068], [-3.717, -3.218, 22.071], [-7.132, -5.773, 22.078], [-6.278, 0.179, 22.062], [-9.678, -2.376, 22.064], [-4.589, 1.433, 23.419], [-7.964, -1.101, 23.359], [-11.385, -3.666, 23.365], [-2.036, -1.95, 23.407], [-5.408, -4.487, 23.438], [-6.288, 0.116, 24.771], [-9.665, -2.402, 24.72], [-8.823, 3.576, 24.764], [-3.719, -3.213, 24.804], [-7.124, -5.782, 24.728], [-3.303, -0.277, 24.761], [-6.715, -2.757, 24.739], [-10.138, -5.363, 24.749], [-9.224, 0.608, 24.626], [-4.128, -6.224, 24.728]]}}, {"contact_face": "(100)", "contact_strains_percent": [-5.2, -5.2], "area_angstrom2": 72.2, "formula": "H40As20In36La26P22", "electron_barrier_eV": -0.13, "hole_barrier_eV": 0.88, "interface_energy_J_per_m2": -0.81, "rough_electron_barriers_at_the_semiconductors_upper_and_lower_faces_from_the_field_in_its_middle_eV": [0.32, -0.58], "k_mesh": [4, 4, 1], "largest_force_eV_per_angstrom": 0.054, "relaxation_settled": true, "thickest_mixed_layer_angstrom": 3.0, "contact_atoms": 66, "contact_atoms_over_3.6_angstrom_from_the_semiconductors": 35, "structure_from_the_learned_potential": {"lattice_angstrom": [[8.495, 0.0, 0.0], [0.0, 8.496, 0.0], [4.229, -1.142, 42.664]], "species": ["La", "La", "La", "La", "La", "H", "H", "H", "H", "H", "H", "H", "H", "H", "H", "La", "La", "La", "La", "La", "P", "P", "P", "P", "P", "In", "In", "In", "In", "La", "As", "As", "As", "As", "In", "In", "In", "In", "P", "P", "P", "P", "In", "In", "In", "In", "As", "As", "As", "As", "In", "In", "In", "In", "P", "P", "P", "P", "In", "In", "In", "In", "As", "As", "As", "As", "In", "In", "In", "In", "P", "P", "P", "P", "In", "In", "In", "In", "As", "As", "As", "As", "In", "In", "In", "In", "P", "P", "P", "P", "In", "In", "In", "In", "As", "As", "As", "As", "P", "La", "La", "La", "La", "La", "H", "H", "H", "H", "H", "H", "H", "H", "H", "H", "La", "La", "La", "La", "La", "H", "H", "H", "H", "H", "H", "H", "H", "H", "H", "La", "La", "La", "La", "La", "H", "H", "H", "H", "H", "H", "H", "H", "H", "H"], "cartesian_positions_angstrom": [[5.477, 7.127, -18.472], [3.8, 2.02, -18.47], [0.366, 0.35, -18.432], [7.216, 3.694, -18.406], [2.087, 5.401, -18.28], [1.018, 3.298, -17.902], [6.304, 5.417, -17.015], [2.144, 1.102, -17.002], [1.209, 7.204, -16.988], [7.096, 8.044, -16.981], [3.106, 3.678, -16.961], [5.503, 2.807, -16.945], [3.851, 6.331, -16.933], [4.625, 0.336, -16.937], [7.905, 1.943, -16.91], [7.936, 6.34, -15.492], [1.274, 2.792, -15.5], [4.703, 4.538, -15.38], [2.951, 8.028, -15.341], [6.277, 1.178, -15.277], [2.045, 5.421, -14.854], [7.326, 3.681, -14.2], [0.326, 0.335, -14.182], [3.76, 2.171, -13.742], [5.266, 6.971, -13.744], [0.616, 5.092, -12.68], [7.539, 7.344, -12.429], [4.417, 4.241, -12.064], [4.171, 0.229, -12.032], [-0.002, 2.013, -11.753], [2.145, 4.241, -10.632], [1.963, 8.462, -10.621], [6.603, 4.236, -10.583], [6.312, 0.11, -10.456], [6.371, 6.338, -8.936], [6.348, 2.309, -8.852], [2.112, 6.378, -8.973], [2.162, 2.011, -8.944], [8.495, 6.372, -7.501], [8.495, 2.124, -7.501], [4.247, 6.372, -7.501], [4.247, 2.124, -7.501], [0.0, 0.0, -6.048], [8.495, 4.248, -6.048], [4.247, 0.0, -6.048], [4.247, 4.248, -6.048], [6.371, 8.496, -4.501], [6.371, 4.248, -4.501], [2.124, 8.496, -4.501], [2.124, 4.248, -4.501], [6.371, 6.372, -2.952], [6.371, 2.124, -2.952], [2.124, 6.372, -2.952], [2.124, 2.124, -2.952], [8.495, 6.372, -1.5], [8.495, 2.124, -1.5], [4.247, 6.372, -1.5], [4.247, 2.124, -1.5], [0.0, 0.0, -0.047], [8.495, 4.248, -0.047], [4.247, 0.0, -0.047], [4.247, 4.248, -0.047], [6.371, 8.496, 1.5], [6.371, 4.248, 1.5], [2.124, 8.496, 1.5], [2.124, 4.248, 1.5], [6.371, 6.372, 3.048], [6.371, 2.124, 3.048], [2.124, 6.372, 3.048], [2.124, 2.124, 3.048], [8.495, 6.372, 4.501], [8.495, 2.124, 4.501], [4.247, 6.372, 4.501], [4.247, 2.124, 4.501], [0.0, 0.0, 5.954], [8.495, 4.248, 5.954], [4.247, 0.0, 5.954], [4.247, 4.248, 5.954], [6.371, 8.496, 7.501], [6.371, 4.248, 7.501], [2.124, 8.496, 7.501], [2.124, 4.248, 7.501], [6.234, 6.379, 9.066], [6.49, 2.117, 9.071], [2.043, 6.345, 9.028], [2.205, 2.152, 9.031], [8.398, 6.609, 10.45], [4.336, 1.863, 10.471], [0.129, 2.358, 10.539], [4.11, 6.135, 10.555], [0.674, 0.188, 11.857], [3.592, 8.28, 11.912], [4.267, 3.899, 11.956], [8.435, 4.586, 11.962], [6.333, 4.291, 13.612], [2.871, 2.675, 14.006], [1.252, 5.913, 14.038], [7.976, 0.889, 14.121], [4.642, 7.709, 14.201], [2.08, 0.039, 15.124], [5.453, 1.768, 15.178], [7.148, 6.812, 15.186], [3.811, 5.16, 15.254], [0.339, 3.439, 15.285], [6.306, 0.043, 16.83], [0.371, 7.664, 16.839], [3.762, 0.917, 16.842], [2.903, 6.835, 16.846], [1.236, 1.742, 16.848], [4.65, 3.459, 16.861], [7.116, 2.599, 16.863], [5.5, 5.982, 16.869], [7.969, 5.133, 16.873], [2.081, 4.296, 16.868], [8.014, 0.879, 18.244], [4.614, 7.696, 18.253], [1.215, 5.984, 18.266], [2.924, 2.595, 18.268], [6.314, 4.288, 18.331], [7.176, 2.57, 19.778], [3.77, 0.89, 19.765], [0.354, 7.687, 19.766], [5.448, 6.004, 19.782], [2.069, 4.29, 19.782], [2.915, 6.836, 19.765], [8.022, 5.14, 19.792], [4.603, 3.438, 19.793], [1.214, 1.743, 19.762], [6.315, 0.039, 19.765], [3.769, 5.139, 21.281], [0.372, 3.436, 21.274], [5.472, 1.739, 21.246], [2.066, 0.042, 21.248], [7.157, 6.828, 21.269], [4.628, 3.458, 22.763], [1.25, 1.748, 22.76], [6.299, 0.034, 22.746], [2.924, 6.847, 22.739], [7.957, 5.105, 22.787], [0.367, 7.682, 22.723], [5.473, 5.966, 22.801], [2.076, 4.264, 22.761], [7.155, 2.608, 22.766], [3.763, 0.896, 22.72]]}, "structure_relaxed_in_r2scan": {"lattice_angstrom": [[8.495, 0.0, 0.0], [0.0, 8.496, 0.0], [4.214, -1.157, 42.723]], "species": ["La", "La", "La", "La", "La", "H", "H", "H", "H", "H", "H", "H", "H", "H", "H", "La", "La", "La", "La", "La", "P", "P", "P", "P", "P", "In", "In", "In", "In", "La", "As", "As", "As", "As", "In", "In", "In", "In", "P", "P", "P", "P", "In", "In", "In", "In", "As", "As", "As", "As", "In", "In", "In", "In", "P", "P", "P", "P", "In", "In", "In", "In", "As", "As", "As", "As", "In", "In", "In", "In", "P", "P", "P", "P", "In", "In", "In", "In", "As", "As", "As", "As", "In", "In", "In", "In", "P", "P", "P", "P", "In", "In", "In", "In", "As", "As", "As", "As", "P", "La", "La", "La", "La", "La", "H", "H", "H", "H", "H", "H", "H", "H", "H", "H", "La", "La", "La", "La", "La", "H", "H", "H", "H", "H", "H", "H", "H", "H", "H", "La", "La", "La", "La", "La", "H", "H", "H", "H", "H", "H", "H", "H", "H", "H"], "cartesian_positions_angstrom": [[5.485, 7.146, -18.49], [3.823, 2.036, -18.508], [0.361, 0.333, -18.486], [7.217, 3.713, -18.468], [2.122, 5.427, -18.324], [1.024, 3.361, -17.879], [6.328, 5.428, -17.001], [2.137, 1.112, -17.036], [1.213, 7.204, -16.994], [7.117, 8.065, -16.984], [3.144, 3.709, -16.949], [5.517, 2.866, -16.968], [3.855, 6.335, -16.932], [4.637, 0.364, -16.964], [7.933, 1.962, -16.945], [7.954, 6.369, -15.482], [1.308, 2.794, -15.513], [4.719, 4.568, -15.31], [2.943, 8.026, -15.386], [6.298, 1.241, -15.326], [2.059, 5.421, -14.762], [7.382, 3.722, -14.104], [0.33, 0.375, -14.141], [3.749, 2.102, -13.89], [5.371, 7.165, -13.986], [0.621, 5.172, -12.592], [7.498, 7.375, -12.433], [4.385, 4.375, -12.205], [4.196, 0.285, -12.108], [-0.036, 2.057, -11.743], [2.155, 4.188, -10.611], [1.961, 8.416, -10.665], [6.565, 4.241, -10.577], [6.293, 0.102, -10.434], [6.369, 6.302, -8.947], [6.348, 2.32, -8.859], [2.117, 6.343, -8.998], [2.158, 1.98, -8.967], [8.495, 6.372, -7.501], [8.495, 2.124, -7.501], [4.247, 6.372, -7.501], [4.247, 2.124, -7.501], [0.0, 0.0, -6.048], [8.495, 4.248, -6.048], [4.247, 0.0, -6.048], [4.247, 4.248, -6.048], [6.371, 8.496, -4.501], [6.371, 4.248, -4.501], [2.124, 8.496, -4.501], [2.124, 4.248, -4.501], [6.371, 6.372, -2.952], [6.371, 2.124, -2.952], [2.124, 6.372, -2.952], [2.124, 2.124, -2.952], [8.495, 6.372, -1.5], [8.495, 2.124, -1.5], [4.247, 6.372, -1.5], [4.247, 2.124, -1.5], [0.0, 0.0, -0.047], [8.495, 4.248, -0.047], [4.247, 0.0, -0.047], [4.247, 4.248, -0.047], [6.371, 8.496, 1.5], [6.371, 4.248, 1.5], [2.124, 8.496, 1.5], [2.124, 4.248, 1.5], [6.371, 6.372, 3.048], [6.371, 2.124, 3.048], [2.124, 6.372, 3.048], [2.124, 2.124, 3.048], [8.495, 6.372, 4.501], [8.495, 2.124, 4.501], [4.247, 6.372, 4.501], [4.247, 2.124, 4.501], [0.0, 0.0, 5.954], [8.495, 4.248, 5.954], [4.247, 0.0, 5.954], [4.247, 4.248, 5.954], [6.371, 8.496, 7.501], [6.371, 4.248, 7.501], [2.124, 8.496, 7.501], [2.124, 4.248, 7.501], [6.226, 6.376, 9.081], [6.509, 2.119, 9.084], [2.049, 6.346, 9.046], [2.206, 2.149, 9.05], [8.392, 6.623, 10.441], [4.352, 1.851, 10.461], [0.134, 2.352, 10.562], [4.11, 6.151, 10.576], [0.695, 0.176, 11.894], [3.576, 8.3, 11.958], [4.26, 3.895, 11.932], [8.435, 4.598, 11.945], [6.328, 4.294, 13.566], [2.85, 2.673, 13.945], [1.267, 5.908, 13.992], [7.945, 0.878, 14.117], [4.643, 7.714, 14.224], [2.071, 0.04, 15.119], [5.436, 1.771, 15.166], [7.144, 6.803, 15.163], [3.816, 5.156, 15.235], [0.329, 3.434, 15.262], [6.303, 0.038, 16.818], [0.371, 7.665, 16.83], [3.738, 0.913, 16.838], [2.902, 6.828, 16.836], [1.227, 1.746, 16.839], [4.638, 3.464, 16.863], [7.11, 2.612, 16.865], [5.503, 5.97, 16.872], [7.973, 5.125, 16.869], [2.073, 4.291, 16.854], [8.004, 0.872, 18.237], [4.604, 7.703, 18.249], [1.214, 5.985, 18.277], [2.911, 2.597, 18.294], [6.308, 4.29, 18.367], [7.175, 2.567, 19.778], [3.764, 0.886, 19.765], [0.353, 7.689, 19.765], [5.442, 6.014, 19.792], [2.062, 4.295, 19.791], [2.916, 6.832, 19.768], [8.02, 5.153, 19.805], [4.595, 3.442, 19.798], [1.202, 1.736, 19.757], [6.31, 0.038, 19.752], [3.77, 5.131, 21.307], [0.36, 3.439, 21.291], [5.46, 1.75, 21.244], [2.062, 0.042, 21.272], [7.145, 6.839, 21.299], [4.64, 3.45, 22.789], [1.219, 1.747, 22.771], [6.295, 0.047, 22.778], [2.902, 6.844, 22.759], [7.973, 5.121, 22.797], [0.368, 7.679, 22.757], [5.478, 5.964, 22.822], [2.052, 4.267, 22.791], [7.146, 2.609, 22.799], [3.769, 0.893, 22.751]]}}], "notes_on_the_results": {"notes": ["in cells 1, 2, 3 and 4 the two interfaces together are rich in the semiconductor's anions, as the search could choose among a face's endings and add atoms; a real contact with fewer to draw on could have another barrier", "at electron barriers under 0.10 eV the Fermi level is inside r²SCAN's own conduction band, whose electrons may hold the barrier up", "in all of its cells the two crystals have mixed, so the interface isn't abrupt: the barrier there is that of the mixed layer found, and not of the contact's own crystal and face, and the interface energy includes the heat of that reaction, as far as this thin cell and short search let it go", "the search could add or remove atoms at the chemical potentials given, as if from a reservoir, and the interface energy includes what that gained; had the two crystals been their only source, with pure elements left over or the alloy's proportions shifted, the same cells would give 0.00 J/m², or less if those elements reacted in turn", "along (001) this ordered alloy is a stack of pure planes, and the search tried only three of each face's four endings, so which parent compound's layer meets the contact, and a surplus of up to a plane, may come from that limit or from only a slight preference"]}, "run_times": ["structure search with the learned potential PET-MAD, 4 runs (72 to 177 atoms): 448 to 1,141 s each on 16 vCPUs (AMD EPYC).", "r²SCAN relaxation in our DFT code, 4 runs (72 to 177 atoms): 47 to 417 s each on 16 vCPUs (AMD EPYC, Intel Xeon).", "r²SCAN single point in our DFT code (72 atoms): 90 s on 16 vCPUs (AMD EPYC).", "r²SCAN single point in our DFT code, 2 runs (135 to 144 atoms): 86 to 188 s each on 16 vCPUs (AMD EPYC).", "r²SCAN single point in our DFT code (177 atoms): 130 s on 60 vCPUs (AMD EPYC)."]}